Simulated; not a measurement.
{"formula": "Ru2Ga", "space_group": "I4/mmm", "property": "relaxed structure and formation energy", "method": {"name": "r²SCAN", "program": "dft", "known_error": "On alloys and other crystals with few anions or none in our tests, it missed measured formation enthalpies by 0.05 eV per atom and volumes by 1.5% on average. Its competing phases and elements may have used any of our builds. Put on one zero, their energies agreed within 0.13 meV per atom in nine of ten, but about one magnetic run in fifty ended in another state."}, "notes": ["DFT took every step of the relaxation. No distortion of lower symmetry was looked for, except any that an order of spins or orbitals brings, so the crystal may be unstable against one.", "The hull is built from a list of measured and predicted phases of these elements, in the same method. Most of those were relaxed by a learned potential and then loosely by DFT, which in a few left the potential's cell as it was.", "In our tests the cohesive energies of 22 transition metals missed by 0.4 eV per atom on average, and a compound carries its elements' errors in proportion.", "The states at the Fermi level are averaged over about 0.1 eV.", "The formation energy is relative to hcp Ru and α-Ga.", "Our list of phases has no other structure of this formula, so none was compared."], "caution": "Some of these results are doubtful; see the notes after them.", "values": {"formation_energy_eV_per_atom": -0.154, "energy_above_hull_meV_per_atom": 65, "cohesive_energy_eV_per_atom": 5.3, "band_gap_eV": 0.0, "states_at_fermi_level_per_eV_per_atom": 0.65, "unenhanced_sommerfeld_coefficient_mJ_per_K2_per_mol_of_atoms": 1.52, "density_g_per_cm3": 10.92, "volume_Å3_per_atom": 13.78, "magnetic_order": "none", "dimensions_of_bonding": 3, "is_polar": false, "nearest_neighbours_Å": {"Ru–Ru": 2.58, "Ru–Ga": 2.71}, "neighbours": {"Ru": "8 Ru (4 at 2.58 and 4 at 2.75 Å) and 4 Ga at 2.71 Å [cuboctahedron]", "Ga": "8 Ru at 2.71 Å and 4 Ga at 2.75 Å [cuboctahedron]"}, "lowest_mixture_of_other_formulas": [{"formula": "RuGa2", "space_group": "Fddd", "share_of_atoms": 0.5, "formation_energy_eV_per_atom": -0.439, "structure_is_from": "the Materials Project"}, {"formula": "Ru", "share_of_atoms": 0.5}], "energy_above_that_mixture_meV_per_atom": 65}, "structure": {"cell": {"a": 2.755, "c": 10.896}, "sites": [["Ru", "4e", 0, 0, 0.3274], ["Ga", "2a", 0, 0, 0]], "relaxed_in": "r²SCAN", "before_relaxation": {"source": "a calculated one from the Alexandria database", "space_group": "I4/mmm", "cell": {"a": 2.784, "c": 10.985}, "sites": [["Ru", "4e", 0, 0, 0.3278], ["Ga", "2a", 0, 0, 0]]}}, "notes_on_the_results": {"notes": ["Started from a learned potential's guess instead, DFT relaxes the crystal into another form, which isn't clearly lower.", "No lower state came from starting with parallel or opposed spins."]}, "run_times": {"relaxation_and_ground_state": ["The learned potential PET-MAD, first guess at the structure, which DFT may not use (3 atoms): 13 s on 4 vCPUs (AMD EPYC).", "r²SCAN single point, 20 runs: from 5 s (3 atoms, 800 k-points, light settings) to 16 s (6 atoms, 400 k-points, spin-polarised, light settings) on 4 vCPUs (Intel Xeon), summing to 3.3 min.", "r²SCAN relaxation, 3 runs (3 atoms): from 8 s (400 k-points, 6 steps) to 11 s (1,125 k-points, 4 steps) on 4 vCPUs (Intel Xeon), summing to 30 s.", "r²SCAN relaxation, 2 runs (3 atoms): 14 s (5,400 k-points, 4 steps) and 16 s (6,561 k-points, 7 steps) on 16 vCPUs (Intel Xeon).", "r²SCAN single point with band energies (3 atoms, 1,125 k-points, bands at 460 k-points): 12 s on 4 vCPUs (Intel Xeon).", "Together these used 25 vCPU-minutes."]}}